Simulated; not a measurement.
{"formula": "CsIO3", "space_group": "R3m", "property": "an insulator's quasiparticle gap, as photoemission measures it", "method": {"name": "G₀W₀, starting from the crystal as relaxed in r²SCAN", "program": "dft", "settings": {"start": "HSE06"}, "as_run": ["G₀W₀ from HSE06, by the DFT code, on the structure that r²SCAN relaxed in the DFT code, with the screening's full dependence on frequency and without spin–orbit coupling or phonons."], "by_quantity": ["band gap, least direct gap: G₀W₀ from HSE06"], "in_general": "One step of many-body perturbation theory corrects a starting functional's band edges for screened exchange and correlation. Excitons, phonons and spin–orbit coupling, which usually lower absorption edges, are left out. Started from r²SCAN it averaged 0.1 eV above 24 simple solids' measured gaps, and started from HSE06 0.3, scattering by 0.2. From r²SCAN, shallow filled d levels left gaps too narrow, by 1.4 eV in CuCl and 0.5 in ZnO, probably partly because our basis is incomplete. The DFT code calculates the quasiparticle levels. Our own scripts extrapolate them in plane waves and k-points, interpolate the corrections onto the crystal's denser bands, and for heavy atoms may estimate spin–orbit coupling from its effect in r²SCAN."}, "notes": ["G₀W₀ from HSE06, by the DFT code, on the structure that r²SCAN relaxed in the DFT code, with the screening's full dependence on frequency and without spin–orbit coupling or phonons."], "structure": {"cell": {"a": 6.632, "c": 8.122}, "sites": [["Cs", "3a", 0, 0, 0], ["I", "3a", 0, 0, 0.4823], ["O", "9b", 0.1399, 0.8601, 0.3787]], "relaxed_in": "r²SCAN", "starting_structure": "a calculated one from the Open Quantum Materials Database"}, "values": {"band_gap_by_G₀W₀_from_HSE06_in_eV": 5.85, "least_direct_gap_by_G₀W₀_from_HSE06_in_eV": 5.85, "excess_of_the_least_direct_gap_over_the_band_gap_by_G₀W₀_from_HSE06_in_eV": 0}, "notes_on_the_results": {"notes": ["Band gap by G₀W₀: 5.85 eV, direct, at the zone-boundary point k = (0, 1, 0.5). Here k is in the reciprocal axes of the conventional cell.", "In HSE06, G₀W₀'s two edge states lie 4.30 eV apart. With bare exact exchange in place of HSE06's exchange and correlation they would lie 11.0 eV apart, so screening takes back 5.1 eV. The quasiparticles' weights Z are 0.81 at the top and 0.84 at the bottom.", "Convergence: 64 k-points, with the screening and the empty bands cut off at 100 eV, give an unconverged 5.60 eV. Extrapolating the mesh, from 32 and 64 points, changes that by 0.00 eV. Extrapolating the basis, by runs with harder PAW files and cutoffs of up to 400 eV on a coarser mesh, from r²SCAN, and by a remainder that is fitted to higher cutoffs in small cells, changes it by +0.24 eV. The numerical error is about ±0.07 eV, mostly from the basis.", "Spin–orbit coupling narrows r²SCAN's gap by 0.20 eV."], "on_the_method": {"caveats": ["The numerical error is about ±0.07 eV, mostly from the basis."], "uncertainty_of_the_calculation": {"band gap": "0.07 eV"}}}, "run_times": {"this_calculation": ["G₀W₀@HSE06 quasiparticle energies with their ground state, 2 runs (5 atoms, 256 bands, 100 eV screening cutoff): 42 s (32 k-points) and 80 s (4×4×4 k-mesh) on 4 vCPUs.", "G₀W₀@r²SCAN quasiparticle energies with their ground state, 4 runs (5 atoms, 4 k-points): from 4 s (256 bands, 100 eV screening cutoff) to 39 s (1,895 bands, 400 eV screening cutoff) on 4 vCPUs, summing to 79 s.", "r²SCAN single point with band energies, 2 runs (5 atoms, 108 k-points): 6 s (bands at 1 k-point) and 8 s (bands at 9 k-points) on 4 vCPUs.", "r²SCAN+SOC single point with band energies (5 atoms, 108 k-points, with a search for the band edges over many further k-points): 6 s on 16 vCPUs (AMD EPYC).", "Together these used 16 vCPU-minutes."]}}